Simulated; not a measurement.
{"formula": "LaSb5O12", "space_group": "R-3m", "property": "shifts of the vibrations at Γ with pressure", "method": {"name": "harmonic modes at Γ, from force constants by perturbation theory in r²SCAN, in cells with 2% less and more volume, with the shape and atoms relaxed", "program": "The DFT code, with our own scripts for the modes and their slopes", "known_error": "In our tests on 14 insulators without moments, half of 62 measured slopes, all under 10 cm⁻¹ per GPa, were met within 0.4, and nine in ten within 1.1."}, "notes": ["A Grüneisen parameter is −d ln ν/d ln V, and a slope is that times the frequency over the bulk modulus, both at zero pressure and 0 K.", "In our tests, two codes' Grüneisen parameters differed by up to 0.15 for lines above 170 cm⁻¹, and mostly by up to 0.4 for those from 90 to 150, and none under 90 was compared. For a line near 90 cm⁻¹ that pressure softens fast, they were −5.9 and −4.4.", "Polar modes are taken at their transverse frequencies.", "The values leave out spin–orbit coupling.", "The remaining notes are on the crystal's structure and ground state.", "The gap in r²SCAN is typically 20 to 30% too narrow, by our tests."], "values": {"highest_mode_slope_cm-1_per_GPa": 6.5, "highest_mode_gruneisen_parameter": 0.74, "least_gruneisen_parameter_of_modes_from_50_cm-1": -1.23, "modes": [{"frequency_cm-1": 95, "symmetry": "Eu", "allowed_in": "infrared", "gruneisen_parameter": 1.5, "slope_cm-1_per_GPa": 1.6, "kinetic_energy_and_motion": "La 67%, Sb 29%"}, {"frequency_cm-1": 112, "symmetry": "A1u", "allowed_in": "neither Raman nor infrared", "gruneisen_parameter": 0.5, "slope_cm-1_per_GPa": 0.7, "kinetic_energy_and_motion": "Sb 78%, O 22%"}, {"frequency_cm-1": 129, "symmetry": "A2u", "allowed_in": "infrared", "gruneisen_parameter": 3.8, "slope_cm-1_per_GPa": 5.4, "kinetic_energy_and_motion": "La 74%, Sb 23%"}, {"frequency_cm-1": 129, "symmetry": "Eu", "allowed_in": "infrared", "gruneisen_parameter": 0.9, "slope_cm-1_per_GPa": 1.4, "kinetic_energy_and_motion": "Sb 82%"}, {"frequency_cm-1": 135, "symmetry": "Eg", "allowed_in": "Raman", "gruneisen_parameter": 0.6, "slope_cm-1_per_GPa": 0.9, "kinetic_energy_and_motion": "Sb 86%"}, {"frequency_cm-1": 171, "symmetry": "A2g", "allowed_in": "neither Raman nor infrared", "gruneisen_parameter": -1.23, "slope_cm-1_per_GPa": -2.3, "kinetic_energy_and_motion": "O 100%"}, {"frequency_cm-1": 179, "symmetry": "Eu", "allowed_in": "infrared", "gruneisen_parameter": 1.22, "slope_cm-1_per_GPa": 2.4, "kinetic_energy_and_motion": "O 45%, Sb 42%"}, {"frequency_cm-1": 189, "symmetry": "A1g", "allowed_in": "Raman", "gruneisen_parameter": 0.63, "slope_cm-1_per_GPa": 1.3, "kinetic_energy_and_motion": "Sb 96%"}, {"frequency_cm-1": 212, "symmetry": "Eg", "allowed_in": "Raman", "gruneisen_parameter": 1.48, "slope_cm-1_per_GPa": 3.5, "kinetic_energy_and_motion": "O 99%"}, {"frequency_cm-1": 213, "symmetry": "Eu", "allowed_in": "infrared", "gruneisen_parameter": 0.29, "slope_cm-1_per_GPa": 0.7, "kinetic_energy_and_motion": "Sb 76%, O 24%"}, {"frequency_cm-1": 226, "symmetry": "A2u", "allowed_in": "infrared", "gruneisen_parameter": 1.09, "slope_cm-1_per_GPa": 2.7, "kinetic_energy_and_motion": "Sb 60%, O 35%"}, {"frequency_cm-1": 240, "symmetry": "A1u", "allowed_in": "neither Raman nor infrared", "gruneisen_parameter": 0.65, "slope_cm-1_per_GPa": 1.7, "kinetic_energy_and_motion": "O 83%, Sb 17%"}, {"frequency_cm-1": 253, "symmetry": "Eu", "allowed_in": "infrared", "gruneisen_parameter": 0.67, "slope_cm-1_per_GPa": 1.9, "kinetic_energy_and_motion": "O 93%"}, {"frequency_cm-1": 299, "symmetry": "Eg", "allowed_in": "Raman", "gruneisen_parameter": 0.59, "slope_cm-1_per_GPa": 1.9, "kinetic_energy_and_motion": "O 97%"}, {"frequency_cm-1": 310, "symmetry": "A1g", "allowed_in": "Raman", "gruneisen_parameter": 1.09, "slope_cm-1_per_GPa": 3.7, "kinetic_energy_and_motion": "O 99%"}, {"frequency_cm-1": 313, "symmetry": "Eu", "allowed_in": "infrared", "gruneisen_parameter": 0.43, "slope_cm-1_per_GPa": 1.5, "kinetic_energy_and_motion": "O 71%, Sb 29%"}, {"frequency_cm-1": 321, "symmetry": "A2u", "allowed_in": "infrared", "gruneisen_parameter": 0.44, "slope_cm-1_per_GPa": 1.6, "kinetic_energy_and_motion": "Sb 91%"}, {"frequency_cm-1": 360, "symmetry": "A2u", "allowed_in": "infrared", "gruneisen_parameter": 0.02, "slope_cm-1_per_GPa": 0.1, "kinetic_energy_and_motion": "O 76%, Sb 21%"}, {"frequency_cm-1": 372, "symmetry": "Eg", "allowed_in": "Raman", "gruneisen_parameter": 0.66, "slope_cm-1_per_GPa": 2.7, "kinetic_energy_and_motion": "O 93%"}, {"frequency_cm-1": 398, "symmetry": "Eu", "allowed_in": "infrared", "gruneisen_parameter": 0.73, "slope_cm-1_per_GPa": 3.2, "kinetic_energy_and_motion": "O 76%, Sb 24%"}, {"frequency_cm-1": 409, "symmetry": "Eg", "allowed_in": "Raman", "gruneisen_parameter": 0.61, "slope_cm-1_per_GPa": 2.8, "kinetic_energy_and_motion": "O 100%"}, {"frequency_cm-1": 442, "symmetry": "A2u", "allowed_in": "infrared", "gruneisen_parameter": 0.52, "slope_cm-1_per_GPa": 2.6, "kinetic_energy_and_motion": "O 65%, Sb 34%"}, {"frequency_cm-1": 460, "symmetry": "Eu", "allowed_in": "infrared", "gruneisen_parameter": 0.66, "slope_cm-1_per_GPa": 3.4, "kinetic_energy_and_motion": "O 64%, Sb 35%"}, {"frequency_cm-1": 461, "symmetry": "A1g", "allowed_in": "Raman", "gruneisen_parameter": 0.37, "slope_cm-1_per_GPa": 1.9, "kinetic_energy_and_motion": "O 100%"}, {"frequency_cm-1": 475, "symmetry": "A2u", "allowed_in": "infrared", "gruneisen_parameter": 0.5, "slope_cm-1_per_GPa": 2.6, "kinetic_energy_and_motion": "O 99%"}, {"frequency_cm-1": 505, "symmetry": "A1g", "allowed_in": "Raman", "gruneisen_parameter": 0.64, "slope_cm-1_per_GPa": 3.5, "kinetic_energy_and_motion": "O 100%"}, {"frequency_cm-1": 595, "symmetry": "Eg", "allowed_in": "Raman", "gruneisen_parameter": 0.82, "slope_cm-1_per_GPa": 5.4, "kinetic_energy_and_motion": "O 98%; stretches Sb–O"}, {"frequency_cm-1": 606, "symmetry": "A2g", "allowed_in": "neither Raman nor infrared", "gruneisen_parameter": 1.24, "slope_cm-1_per_GPa": 8.3, "kinetic_energy_and_motion": "O 100%; stretches Sb–O"}, {"frequency_cm-1": 641, "symmetry": "Eu", "allowed_in": "infrared", "gruneisen_parameter": 0.79, "slope_cm-1_per_GPa": 5.6, "kinetic_energy_and_motion": "O 93%; stretches Sb–O"}, {"frequency_cm-1": 714, "symmetry": "A1u", "allowed_in": "neither Raman nor infrared", "gruneisen_parameter": 1.12, "slope_cm-1_per_GPa": 8.8, "kinetic_energy_and_motion": "O 95%; stretches Sb–O"}, {"frequency_cm-1": 735, "symmetry": "Eu", "allowed_in": "infrared", "gruneisen_parameter": 0.83, "slope_cm-1_per_GPa": 6.8, "kinetic_energy_and_motion": "O 95%; stretches Sb–O"}, {"frequency_cm-1": 758, "symmetry": "A2u", "allowed_in": "infrared", "gruneisen_parameter": 0.55, "slope_cm-1_per_GPa": 4.6, "kinetic_energy_and_motion": "O 94%; stretches Sb–O"}, {"frequency_cm-1": 765, "symmetry": "A1g", "allowed_in": "Raman", "gruneisen_parameter": 0.49, "slope_cm-1_per_GPa": 4.1, "kinetic_energy_and_motion": "O 97%; stretches Sb–O"}, {"frequency_cm-1": 806, "symmetry": "Eg", "allowed_in": "Raman", "gruneisen_parameter": 0.74, "slope_cm-1_per_GPa": 6.5, "kinetic_energy_and_motion": "O 99%; stretches Sb–O"}], "bulk_modulus_GPa": 91, "percent_change_of_axes_for_1_percent_of_volume": {"a": 0.22, "c": 0.55}}, "structure": {"cell": {"a": 7.306, "c": 16.551}, "sites": [["La", "3a", 0, 0, 0], ["Sb", "6c", 0, 0, 0.3476], ["Sb", "9d", 0.5, 0, 0.5], ["O", "18h", 0.1247, 0.8753, 0.1338], ["O", "18h", 0.1316, 0.8684, 0.7167]], "relaxed_in": "r²SCAN", "starting_structure": "a measured one from the Crystallography Open Database"}, "ground_state": {"method": "r²SCAN", "program": "dft", "energy_above_hull_meV_per_atom": 0, "magnetic_order": "none"}, "notes_on_the_results": {"notes": ["A separate calculation of its harmonic spectrum, by frozen waves, found no imaginary mode at its own wavevectors."]}, "run_times": {"this_property": ["r²SCAN relaxation in a fixed cell, 5 runs (18 atoms, 175 k-points): from 7 s (2 steps) to 15 s (4 steps) on 16 vCPUs (AMD EPYC), summing to 58 s.", "r²SCAN DFPT Γ-point phonons with their ground state, 3 runs (18 atoms, 50 k-points): 25 to 32 s each on 16 vCPUs (AMD EPYC), summing to 84 s.", "Together these used 38 vCPU-minutes."]}}